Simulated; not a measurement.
{"fragment": "AlH3(N(CH3)3)", "formula": "AlC3H12N", "covered_by": "PF3*, 2 in the cell, or 2.1 a nm²", "face": "NiAl(110)", "about": "Part of a network of reactions for the thermal atomic layer deposition of NiAl on itself. The slab was cut from the crystal at rev-vdW-DF2's lattice (a = 2.881 Å), and is 6.2 Å thick, with its lowest 50% of atoms held and Al and Ni outermost. In rev-vdW-DF2 it had the lowest surface energy of 8 endings of 5 low-index faces that aren't polar, each in its smallest cell, at chemical potentials midway between those of the film's equilibria with its two neighbouring solids. In rev-vdW-DF2's tests of this slab with Cl, CO and an adatom, a finer k-mesh than the energies' moved an energy of adsorption by up to 0.02 eV (1.2%), a wider cell (where the site was the same) by 0.01 eV (1.1%), and more held layers by 0.04 eV (2.9%), where the percentages are of those energies' mean size.", "method": "Plane-wave PAW DFT in our DFT code. rev-vdW-DF2 made the structures and vibrations, from starts that learned potentials proposed, and r²SCAN+rVV10, optB88-vdW and RPBE are single points on those structures. optB88-vdW is close kin to rev-vdW-DF2, so their agreement shows little. RPBE has no dispersion, so it binds large fragments too weakly, to the slab and to each other. A star marks what is adsorbed. Energies are electronic, with no zero-point energy unless they say so. PET-MAD ran with D3 dispersion. The slab is Al32Ni32, with its lowest 32 atoms held, in a cell of 0.94 nm² by 25 Å, with a dipole correction. Its k-mesh is 2×2 shifted for structures and 3×3 for energies, which are extrapolated from a Gaussian smearing of 0.2 eV. Each energy had a search for lower electronic states. rev-vdW-DF2's also tested for a magnet, and the other methods have spin only where it found one. In a bond or a structure the slab's atoms are marked (s) and the layer's (l), and z is from the slab's highest atom under the layer alone. Atoms count as bonded within 1.22 times the sum of their covalent radii plus 0.1 Å, and hollows of different stacking aren't told apart. Wavenumbers are with the slab held still, so by the reduced mass the stretch of a bond to one of its atoms is too low, by up to about half where that atom is much the lighter. The layer is held still too, so the stretch of a heavy atom's bond to one of its light atoms can be several times too low. The layer's copies are spectators, and whatever the equation names is added to them. Every structure has that same count, which stay whole on the slab but are arranged anew, and its energy is taken against the layer alone, as its own search arranged it, which needn't be the lowest way. What is added can squeeze the spectators into the rest of a small cell, which can cost more than on a wide face at this coverage. Only a metal atom that is added, bare or in a complex, may bond to spectators, and not if one of its ligands is their like. Any other bond to one counts as another species, and so as another step. Whether such a layer would form, or last at a process's temperature, isn't tested here.", "the_layer_alone_in_rev-vdW-DF2": {"copies_by_their_bonds": {"P to 1 Ni": 2}}, "known_errors": ["Against 9 binding energies of H, O and small molecules on Ru, Rh and Ir, derived from measurements, the mean absolute error was 0.33 eV (29% of the mean size) in rev-vdW-DF2, 0.49 (43%) in r²SCAN+rVV10, 0.33 (29%) in optB88-vdW and 0.29 (25%) in RPBE. In rev-vdW-DF2, all of them were too strong. RPBE's error is mostly that of NH₃ and two alkanes, which it binds too weakly or not at all. In rev-vdW-DF2, 7 differences between them of over 0.2 eV (0.61 on average) were 25% off, and 100% had the right sign. So rev-vdW-DF2 missed our pass mark (0.2 eV and 25%, with differences under 50% off and 85% right in sign). Trends between faces are barely tested. No measured case had a halogen, a precursor or a large ligand, or was on Mo or a compound.", "In all 26 whole reactions that were checked against tabulated enthalpies (of metal halides, carbonyls and RuO₄), all four methods put the way from the gaseous precursor to the film too far uphill, by a mean 1.6 to 1.9 eV a molecule (47% to 57% of the mean size). Their spread doesn't show this error, and how it's shared among the steps is unknown.", "That check is of clean faces. Among spectators only two values were checked, water's binding among O on Ru and CO's barrier to burning among O on Rh (with 0.44 of a layer, against the measured 0.5), and the mean absolute error was 0.18 eV (20% of the mean size) in rev-vdW-DF2, 0.33 (37%) in r²SCAN+rVV10, 0.18 (21%) in optB88-vdW and 0.27 (30%) in RPBE. These are too few for a pass.", "A lower arrangement may exist. A fragment that is no step's reactant has seldom had such a start.", "Of 161 random states and tops on covered faces, a search twice as long from another seed found one lower by over 0.1 eV for 29 (18%), by 1.12 eV at most, and only a higher one for 25. It found one for 1 of the 2 that had none.", "In 14 random cases with no spin in the narrower cells, VASP's r²SCAN+rVV10 gave the saddles' heights over their two ends within 0.008 eV of this program's on average (1.0% of their mean size), and 0.04 eV at worst."], "search": "The learned potential PET-MAD relaxed 56 starts, and then 32 changes to the lowest. The starts brought the free molecule down onto the layer or into a hole in it, or took its poses from the clean face, so a lower form may lie behind a barrier. One more lay on top of the layer, with its bonds held until DFT took over. Another learned potential relaxed the lowest again. DFT relaxed 5 of the proposed structures.", "reaction": "AlH3(N(CH3)3)(g) → AlH3(N(CH3)3)*", "its_energy_eV": {"covered": {"rev-vdW-DF2": -2.12, "r²SCAN+rVV10": -2.49, "optB88-vdW": -2.08, "RPBE": -0.96, "range": "1.53 eV, 80% of their mean size (0.41 eV without RPBE)", "signs": "agree"}, "clean": {"rev-vdW-DF2": -1.94, "r²SCAN+rVV10": -2.34, "optB88-vdW": -1.83, "RPBE": -1.05}}, "rise_from_the_clean_face_eV": {"rev-vdW-DF2": -0.18, "r²SCAN+rVV10": -0.15, "optB88-vdW": -0.25, "RPBE": 0.09, "range": "0.34 eV, 203% of their mean size (0.10 eV without RPBE)", "signs": "differ, but only by RPBE's"}, "entrance": "PET-MAD pressed the molecule through the layer onto the slab and lifted it off in several ways, and DFT relaxed only the highest point of the lowest one or two, with the height of its centre held and springs that keep its bonds from stretching far, which can raise it. A point whose layer then moved by over 0.8 Å is passed over, so the easiest way in may be lower. It lay 3.4 Å from the slab, and at -0.32 eV against the free molecule in rev-vdW-DF2. So no clear barrier over the gas was seen, but the potential may hide one further in.", "in_rev-vdW-DF2": {"bonded": "Al to 2 Al and 2 Ni; H to 1 Ni (×2)", "bonded_on_the_clean_face": "Al to 2 Al and 2 Ni; H to 1 Ni (×2)", "bonds_to_the_slab_Å": {"Al1–Ni(s)": [2.44, 2.44], "Al1–Al(s)": [2.87, 3.1], "H15–Ni(s)": [1.55], "H16–Ni(s)": [1.57]}, "own_bonds_Å": {"Al1–N6": 2.08, "C2–N6": 1.49, "N6–C7": 1.49, "N6–C11": 1.49, "Al1–H15": 1.84, "Al1–H16": 1.83, "Al1–H17": 1.6}, "bader_charge_e": 0.47, "bader_charges_e": {"Al1": 2.13, "C2": 0.27, "N6": -1.13, "C7": 0.28, "C11": 0.28}, "work_function_eV": {"the_layer_alone": 5.13, "with_it": 3.66}, "wavenumbers_cm-1": "53 64 70 126 153 159 247 256 260 292 303 310 334 364 414 419 503 578 650 802 900 963 974 977 1031 1081 1084 1214 1216 1227 1389 1391 1422 1426 1431 1438 1454 1455 1464 1562 1659 1828 2916 2934 2938 2996 3013 3025 3030 3041 3068", "to_the_nearest_spectators_Å": ["H13–F(l) 2.46", "Al1–P(l) 4.25"], "structure_Å": "Al1 0.00 0.00 1.93; C2 -2.44 1.32 3.20; H3 -3.00 1.54 4.13; H4 -2.15 2.27 2.73; H5 -3.10 0.77 2.52; N6 -1.23 0.52 3.52; C7 -1.65 -0.76 4.16; H8 -2.31 -1.31 3.47; H9 -2.19 -0.55 5.09; H10 -0.76 -1.37 4.37; C11 -0.40 1.29 4.48; H12 0.51 0.72 4.71; H13 -0.12 2.25 4.04; H14 -0.97 1.47 5.41; H15 -1.13 -1.38 1.45; H16 0.42 1.72 1.47; H17 1.15 -0.62 2.86; Al(s) -1.82 1.31 -0.20; Al(s) 1.65 -1.05 -0.17; Ni(s) 0.64 1.30 -0.03; Ni(s) -0.93 -1.08 -0.05; F(l) 2.08 2.85 3.12; P(l) 2.32 -3.56 2.09"}, "run_times": ["a search for a fragment's layers with the learned potential PET-MAD (96 atoms): 1,125 s on 16 vCPUs (AMD EPYC).", "anneals by molecular dynamics, and relaxations with a learned potential, and not DFT (72 atoms): 97 s on one shared H100.", "relaxations with a learned potential, and not DFT, 2 runs (72 to 89 atoms): 1 s each on one shared H100.", "rev-vdW-DF2 relaxation of a slab in our DFT code, 10 runs (72 to 89 atoms): 40 to 289 s each on 16 vCPUs (AMD EPYC, Intel Xeon).", "rev-vdW-DF2 single point on a slab in our DFT code, with a search for lower electronic states, 7 runs (72 to 89 atoms): 26 to 520 s each on 16 vCPUs (AMD EPYC, Intel Xeon).", "a search for a fragment's poses with the learned potential PET-MAD (81 atoms): 918 s on 16 vCPUs (AMD EPYC).", "a search for a fragment's poses among spectators with the learned potential PET-MAD (89 atoms): 1,105 s on 16 vCPUs (AMD EPYC).", "r²SCAN+rVV10 single point on a slab in our DFT code, with a search for lower electronic states, 4 runs (72 to 89 atoms): 84 to 233 s each on 16 vCPUs (AMD EPYC, Intel Xeon).", "optB88-vdW single point on a slab in our DFT code, with a search for lower electronic states, 4 runs (72 to 89 atoms): 31 to 84 s each on 16 vCPUs (AMD EPYC, Intel Xeon).", "RPBE single point on a slab in our DFT code, with a search for lower electronic states, 4 runs (72 to 89 atoms): 44 to 70 s each on 16 vCPUs (Intel Xeon).", "rev-vdW-DF2 force constants of an adsorbate by finite differences in our DFT code, 3 runs (89 atoms): 464 to 1,269 s each on 16 vCPUs (AMD EPYC, Intel Xeon).", "rev-vdW-DF2 relaxation with a molecule's height held in our DFT code, with the learned potential PET-MAD choosing the steps, 2 runs (89 atoms): 93 to 221 s each on 16 vCPUs (Intel Xeon)."]}